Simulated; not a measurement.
{"formula": "Sc4MgAgAl2", "space_group": "R-3m", "property": "orbital make-up of the electronic states", "method": {"name": "r²SCAN, with Löwdin's projections of the states", "program": "our DFT code", "known_error": "In our tests on 61 crystals, our DFT code and VASP agreed within 0.05 eV on a centre and 1 point on a share nine times in ten, but another choice of orbitals often changes a share by 10 to 60% of itself, and typically moves a centre by 0.1 eV, or by 0.3 for an early metal's d and 0.7 for a metal's p."}, "notes": ["Our DFT code projects the states on free atoms' orbitals, made orthogonal by Löwdin's method, and our own script averages over energy, so counts and shares are approximate.", "A shell's centre is the mean energy of the middle 80% of its filled states, over all its element's atoms, and its marks are the means around their 10% and 90% points. Its count includes its share of the bonds, so a formally empty shell has one too.", "Energies are from the Fermi level, and states are counted down to −12 eV, or −17 for Sc 3d and Al 3p. A shell may have gaps between its marks, so its centre is a mean and needn't be a level. Weight in a distant band can pull a mark far out, and the centre too.", "Densities of states are of both spins, and are converged to about 5%, except beside narrow peaks and in dips. Those at the Fermi level are averaged over about 0.1 eV, so beside a steep edge they take in its tail.", "The rest of the states lies in shells that aren't named, such as most elements' outer s, or in no orbital, as between the atoms. Most metals' empty p shells aren't projected on, so their neighbours' counts and shares take in part of that weight.", "The d shell of Sc is wide enough to take in part of the neighbours' states, so its weight in the filled states and at the Fermi level can be too high."], "values": {"filled_shells": {"Sc 3d": {"electrons_per_atom": 1.9, "centre_eV": -1.56, "lower_mark_eV": -4.4, "upper_mark_eV": -0.2}, "Ag 4d": {"electrons_per_atom": 9.7, "centre_eV": -5.37, "lower_mark_eV": -5.7, "upper_mark_eV": -4.8}, "Al 3p": {"electrons_per_atom": 3.0, "centre_eV": -2.12, "lower_mark_eV": -4.4, "upper_mark_eV": -0.8}}, "states_at_the_fermi_level_per_eV_per_atom": 0.73, "mean_states_per_eV_per_atom_in_ranges_from_the_fermi_level": {"−1.5 to 0 eV": 0.62, "−0.3 to 0 eV": 0.52, "0 to 0.3 eV": 0.87, "0 to 1.5 eV": 1.04}, "shares_at_the_fermi_level_percent": {"Sc 3d": 81, "Al 3p": 3, "Ag 4d": 2, "the rest": 13}, "states_at_the_fermi_level_per_eV_per_atom_of_its_element": {"Sc 3d": 1.17, "Ag 4d": 0.14, "Al 3p": 0.097}}, "structure": {"cell": {"a": 4.863, "c": 23.875}, "sites": [["Sc", "6c", 0, 0, 0.1283], ["Sc", "6c", 0, 0, 0.3788], ["Mg", "3a", 0, 0, 0], ["Ag", "3b", 0, 0, 0.5], ["Al", "6c", 0, 0, 0.2542]], "relaxed_in": "r²SCAN", "starting_structure": "a calculated one from the Alexandria database"}, "ground_state": {"method": "r²SCAN", "program": "our DFT code", "energy_above_hull_meV_per_atom": 6, "magnetic_order": "none"}, "notes_on_the_results": {"notes": ["Within 1.5 eV of the Fermi level the density of states, per eV and atom and averaged over about 0.1 eV, is highest (1.86) at the upper end of that range. Within 1.5 eV of the Fermi level it is lowest (0.45) at −0.25 eV."]}, "run_times": {"this_property": ["Our DFT code, r²SCAN single point with density of states (8 atoms, 9×9×9 k-mesh, 16×16×16 k-mesh for the density of states): 20 s on 16 vCPUs (AMD EPYC)."]}}